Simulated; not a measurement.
{"formula": "C30H16N4", "space_group": "P-1", "property": "spin–orbit splittings at the band edges", "method": {"name": "r²SCAN with spin–orbit coupling", "program": "dft", "known_error": "In our tests on 11 semiconductors with no atom heavier than tellurium, r²SCAN's split-off energies were typically 5% under the measured ones (in Carrier and Wei, arXiv:cond-mat/0403409), while its gaps are usually too narrow, and its spin splittings have had only one test against measurement (Sakano et al., arXiv:1205.3005)."}, "notes": ["The bands, and so the gap, were made self-consistent with spin–orbit coupling, with no atom moved.", "The crystal has an inversion, which with time reversal keeps every level twofold, so no band's spins are split.", "Coordinates of k are in the reciprocal axes of the conventional cell."], "caution": "The crystal's structure or ground state is in some doubt; see the notes after the results.", "structure": {"cell": {"a": 7.006, "b": 7.806, "c": 9.16, "alpha": 79.97, "beta": 89.99, "gamma": 86.08}, "sites": [["C", "2i", 0.0064, 0.4442, 0.3613], ["C", "2i", 0.0448, 0.6679, 0.5173], ["C", "2i", 0.0536, 0.6169, 0.3742], ["C", "2i", 0.1072, 0.7329, 0.2503], ["C", "2i", 0.1199, 0.6889, 0.1069], ["C", "2i", 0.1517, 0.9047, 0.26], ["C", "2i", 0.3043, 0.0197, 0.7389], ["C", "2i", 0.3051, 0.0736, 0.8773], ["C", "2i", 0.3559, 0.1298, 0.6131], ["C", "2i", 0.3583, 0.2372, 0.8883], ["C", "2i", 0.4146, 0.3516, 0.7618], ["C", "2i", 0.4141, 0.2981, 0.6206], ["C", "2i", 0.4723, 0.5198, 0.7724], ["C", "2i", 0.471, 0.4168, 0.4922], ["C", "2i", 0.4707, 0.3697, 0.3487], ["H", "2i", 0.0112, 0.4042, 0.2536], ["H", "2i", 0.079, 0.7987, 0.5275], ["H", "2i", 0.2603, 0.8907, 0.7323], ["H", "2i", 0.2633, -0.0137, 0.9751], ["H", "2i", 0.3507, 0.0862, 0.5074], ["H", "2i", 0.3552, 0.2802, 0.9948], ["H", "2i", 0.4236, 0.2445, 0.3346], ["H", "2i", 0.4687, 0.5593, 0.8801], ["N", "2i", 0.1331, 0.6588, 0.9877], ["N", "2i", 0.1868, 0.0461, 0.2668]], "relaxed_in": "r²SCAN+rVV10", "starting_structure": "a measured one from the Crystallography Open Database"}, "values": {"r²SCAN_gap_without_the_coupling_eV": 0.61, "r²SCAN_gap_with_the_coupling_eV": 0.61, "valence_top_at": "zone-boundary point k = (0.5, 0, 0)", "conduction_bottom_at": "zone-boundary point k = (0, 0.5, 0.5)", "valence_spin_splitting_meV": 0, "valence_spin_splitting_coefficient_α_eV_Å": 0, "conduction_spin_splitting_meV": 0, "conduction_spin_splitting_coefficient_α_eV_Å": 0}, "ground_state": {"method": "r²SCAN+rVV10", "program": "dft", "energy_above_hull_meV_per_atom": 270, "magnetic_order": "none"}, "notes_on_the_results": {"notes": ["Without the coupling, neither edge is a threefold level that lies clear of the other bands, so no split-off energy is given.", "The remaining notes are on the crystal's structure and ground state.", "In our tests on crystals of molecules, so narrow a gap in r²SCAN+rVV10 was typically 25 to 40% narrower than HSE06's, which may itself be too narrow."]}, "run_times": {"this_property": ["r²SCAN single point, 2 runs (50 atoms): 10 s (24 k-points) and 18 s (90 k-points) on 16 vCPUs (Intel Xeon).", "r²SCAN single point with band energies, 2 runs (50 atoms, 48 k-points): 28 s (bands at 52 k-points) and 55 s (bands at 156 k-points) on 16 vCPUs (Intel Xeon).", "r²SCAN+SOC single point with band energies (50 atoms, 36 k-points, with a search for the band edges over many further k-points): 71 s on 16 vCPUs (Intel Xeon).", "Together these used 49 vCPU-minutes."]}}